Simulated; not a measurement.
{"formula": "C13H13N3OS", "space_group": "P2_1", "property": "orbital make-up of the electronic states", "method": {"name": "r²SCAN+rVV10, with Löwdin's projections of the states", "program": "our DFT code", "known_error": "In our tests on 61 crystals, our DFT code and VASP agreed within 0.05 eV on a centre and 1 point on a share nine times in ten, but another choice of orbitals often changes a share by 10 to 60% of itself, and typically moves a centre by 0.1 eV, or by 0.3 for an early metal's d and 0.7 for a metal's p."}, "notes": ["Our DFT code projects the states on free atoms' orbitals, made orthogonal by Löwdin's method, and our own script averages over energy, so counts and shares are approximate.", "A shell's centre is the mean energy of the middle 80% of its filled states, over all its element's atoms, and its marks are the means around their 10% and 90% points. Its count includes its share of the bonds, so a formally empty shell has one too.", "Energies are from the valence-band top, and states are counted down to −12 eV. A shell may have gaps between its marks, so its centre is a mean and needn't be a level. Weight in a distant band can pull a mark far out, and the centre too.", "The shares of the highest filled and the lowest empty state are means over any states that are degenerate with them. Those within 0.3 eV can differ, since a flatter band nearby can outweigh that state.", "The rest of the states lies in shells that aren't named, such as most elements' outer s, or in no orbital, as between the atoms.", "The remaining notes are on the crystal's structure and ground state.", "In a crystal of molecules, the gap in r²SCAN+rVV10 was typically 35 to 45% narrower than by G₀W₀ in our tests."], "caution": "Some of these results are doubtful; see the notes after them.", "values": {"filled_shells": {"C 2p": {"electrons_per_atom": 2.7, "centre_eV": -5.34, "lower_mark_eV": -9.6, "upper_mark_eV": -1.5}, "H 1s": {"electrons_per_atom": 0.6, "centre_eV": -6.53, "lower_mark_eV": -10.0, "upper_mark_eV": -3.5}, "O 2p": {"electrons_per_atom": 4.5, "centre_eV": -5.4, "lower_mark_eV": -9.5, "upper_mark_eV": -1.9}, "N 2p": {"electrons_per_atom": 3.3, "centre_eV": -5.76, "lower_mark_eV": -9.9, "upper_mark_eV": -1.2}, "S 3p": {"electrons_per_atom": 4.4, "centre_eV": -1.51, "lower_mark_eV": -4.9, "upper_mark_eV": -0.3}}, "shares_within_0.3_eV_of_the_valence_band_top_percent": {"C 2p": 48, "S 3p": 24, "N 2p": 20, "O 2p": 5, "H 1s": 1, "the rest": 1}, "shares_within_0.3_eV_of_the_conduction_band_bottom_percent": {"C 2p": 69, "N 2p": 18, "S 3p": 4, "O 2p": 4, "H 1s": 1, "the rest": 4}, "shares_of_the_highest_filled_state_percent": {"C 2p": 48, "S 3p": 25, "N 2p": 20, "O 2p": 4, "H 1s": 1, "the rest": 1}, "shares_of_the_lowest_empty_state_percent": {"C 2p": 68, "N 2p": 19, "S 3p": 4, "O 2p": 4, "H 1s": 1, "the rest": 4}}, "structure": {"cell": {"a": 7.862, "b": 6.473, "c": 11.739, "beta": 102.89}, "sites": [["C", "2a", 0.0656, 0.0251, 0.1016], ["C", "2a", 0.1486, 0.676, 0.6179], ["C", "2a", 0.1588, 0.6866, 0.5023], ["C", "2a", 0.2043, 0.7102, 0.2581], ["C", "2a", 0.2073, 0.5, 0.6856], ["C", "2a", 0.2301, 0.5224, 0.4486], ["C", "2a", 0.2575, 0.5323, 0.3316], ["C", "2a", 0.271, 0.3342, 0.6349], ["C", "2a", 0.2775, 0.8942, 0.9906], ["C", "2a", 0.284, 0.3416, 0.5171], ["C", "2a", 0.3366, 0.3631, 0.2889], ["C", "2a", 0.3559, 0.1732, 0.4672], ["C", "2a", 0.3813, 0.1831, 0.356], ["H", "2a", 0.097, 1.0942, 0.1884], ["H", "2a", 0.0562, 0.4378, 0.9103], ["H", "2a", 0.054, 0.1459, 0.0364], ["H", "2a", 0.0976, 0.8064, 0.6578], ["H", "2a", 0.1141, 0.8262, 0.4541], ["H", "2a", 0.1147, 0.8206, 0.2828], ["H", "2a", 0.2046, 0.4964, 0.7774], ["H", "2a", 0.315, 0.1959, 0.6853], ["H", "2a", 0.3349, 0.5026, 0.1477], ["H", "2a", 0.3939, 0.0361, 0.52], ["H", "2a", 0.4409, 0.0573, 0.3181], ["H", "2a", 0.4837, 0.7036, 0.0643], ["H", "2a", 0.4675, 0.7764, 0.921], ["O", "2a", 0.3694, 0.3622, 0.1814], ["N", "2a", 0.2054, 0.8881, 0.0867], ["N", "2a", 0.2612, 0.7314, 0.1632], ["N", "2a", 0.4099, 0.7637, 0.9897], ["S", "2a", 0.2022, 0.0511, 0.876]], "relaxed_in": "r²SCAN+rVV10", "starting_structure": "a measured one from the Crystallography Open Database"}, "ground_state": {"method": "r²SCAN+rVV10", "program": "our DFT code", "energy_above_hull_meV_per_atom": 211, "magnetic_order": "none"}, "notes_on_the_results": {"notes": ["What a shell has below the lowest energy that is counted, as in the 2s bands of N, O and F, is left out, so its count can be short. That limit may run through a band here, so the marks and centres of H 1s may depend on it.", "The remaining notes are on the crystal's structure and ground state.", "Its volume ends 6% smaller than in the measured structure from which it began. The calculation leaves out thermal and zero-point expansion."]}, "run_times": {"this_property": ["Our DFT code, r²SCAN+rVV10 single point with density of states (62 atoms, 48 k-points, 360-point k-mesh for the density of states): 1.8 min on 16 vCPUs (AMD EPYC)."]}}